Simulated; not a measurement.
{"formula": "Y2SnI2", "space_group": "R-3m", "property": "relaxed structure and formation energy", "method": {"name": "r²SCAN+rVV10", "program": "dft", "known_error": "On layered crystals in our tests, it missed measured formation enthalpies by 0.08 eV per atom and volumes by 1.9% on average. Its competing phases and elements may have used any of our builds. Put on one zero, their energies agreed within 0.13 meV per atom in nine of ten, but about one magnetic run in fifty ended in another state."}, "notes": ["A learned potential took the relaxation's first steps, and DFT finished it. No distortion of lower symmetry was looked for, except any that an order of spins or orbitals brings, so the crystal may be unstable against one.", "The values with spin–orbit coupling rest on a further run, with no atom moved. All the others leave it out. The states at the Fermi level that it has with the coupling are averaged over about 0.1 eV.", "The hull is built from a list of measured and predicted phases of these elements, in the same method. Most of those were relaxed by a learned potential and then loosely by DFT, which in a few left the potential's cell as it was.", "In our tests the cohesive energies of 22 transition metals missed by 0.4 eV per atom on average, and a compound carries its elements' errors in proportion.", "Our list of phases has no other structure of this formula, so none was compared.", "With spin–orbit coupling a gap in r²SCAN+rVV10 is usually too narrow, so it needn't be nearer the real one than the gap without."], "caution": "Some of these results are doubtful; see the notes after them.", "structure": {"cell": {"a": 4.363, "c": 31.852}, "sites": [["Y", "6c", 0, 0, 0.3863], ["Sn", "3a", 0, 0, 0], ["I", "6c", 0, 0, 0.2199]], "relaxed_in": "r²SCAN+rVV10", "before_relaxation": {"source": "a calculated one, made by putting other elements into a structure from the Materials Project or the Crystallography Open Database and relaxing it with the learned potential PET-OMat", "space_group": "R-3m", "cell": {"a": 4.372, "c": 34.039}, "sites": [["Y", "6c", 0, 0, 0.3835], ["Sn", "3a", 0, 0, 0], ["I", "6c", 0, 0, 0.2258]]}}, "values": {"formation_energy_eV_per_atom": -1.32, "energy_above_hull_meV_per_atom": 0, "cohesive_energy_eV_per_atom": 4.33, "band_gap_eV": 0.16, "gap_is_direct": false, "least_direct_gap_eV": 0.68, "density_g_per_cm3": 5.22, "volume_Å3_per_atom": 35.01, "magnetic_order": "none", "formation_energy_with_spin_orbit_eV_per_atom": -1.311, "band_gap_with_spin_orbit_eV": 0.0, "states_at_fermi_level_with_spin_orbit_per_eV_per_atom": 0.03, "dimensions_of_bonding": 2, "is_polar": false, "nearest_neighbours_Å": {"Y–Sn": 3.03, "Y–I": 3.17}, "neighbours": {"Y": "3 Sn at 3.03 Å and 3 I at 3.17 Å", "Sn": "6 Y at 3.03 Å [octahedron]", "I": "3 Y at 3.17 Å"}, "lowest_mixture_of_other_formulas": [{"formula": "YI3", "space_group": "R-3", "share_of_atoms": 0.533, "formation_energy_eV_per_atom": -1.624, "structure_is_from": "the Materials Project"}, {"formula": "Y5Sn4", "space_group": "Pnma", "share_of_atoms": 0.36, "formation_energy_eV_per_atom": -0.921, "structure_is_from": "the Materials Project"}, {"formula": "Y5Sn3", "space_group": "P6_3/mcm", "share_of_atoms": 0.107, "formation_energy_eV_per_atom": -0.895, "structure_is_from": "the Materials Project"}], "energy_above_that_mixture_meV_per_atom": -27}, "notes_on_the_results": {"notes": ["With a gap as narrow as this crystal's, r²SCAN+rVV10 can put the wrong valley lowest, as it does in Ge.", "Through its 3 I, Y shares corners with 6 Y (Y–I–Y 87°). That count leaves out Sn.", "The strongest bonds, judged by their lengths, form layers, and the shortest contact between those is I–I at 4.22 Å.", "The formation energy is relative to hcp Y (ferromagnetic in r²SCAN+rVV10, unlike the real metal; the moments lower that metal by about 40 meV per Y atom), grey Sn and solid I₂.", "The relaxed crystal is itself among the listed phases, one built by analogy with a form of Y₂GeI₂.", "No moments survive from a start with parallel spins.", "The band gap is indirect, from Γ to the zone-boundary point k = (0.5, 0, 0.5). The least direct gap lies at the zone-boundary point k = (0.5, 0, 0.5). Here k is in the reciprocal axes of the conventional cell.", "With spin–orbit coupling any gap is at most 0.02 eV.", "In r²SCAN+rVV10, a gap as narrow as this crystal's is often half the real one, or less."]}, "run_times": {"relaxation_and_ground_state": ["r²SCAN+rVV10 single point, 5 runs (5 atoms): from 4 s (100 k-points, spin-polarised, light settings) to 12 s (392 k-points) on 4 vCPUs (Intel Xeon), summing to 35 s.", "r²SCAN+rVV10 relaxation, 2 runs (5 atoms, 338 k-points): 13 s (7 steps) and 26 s (2 steps) on 4 vCPUs.", "r²SCAN+rVV10 single point with band energies, 2 runs (5 atoms, 144 k-points): 4 s (bands at 34 k-points) and 7 s (bands at 95 k-points) on 4 vCPUs (Intel Xeon 6975P-C).", "r²SCAN+rVV10+SOC single point with band energies (5 atoms, 100 k-points, bands at 9 k-points): 8 s on 4 vCPUs (Intel Xeon 6975P-C).", "r²SCAN+rVV10+SOC single point with density of states (5 atoms, 121 k-points, 968-point k-mesh for the density of states): 67 s on 16 vCPUs (Intel Xeon).", "Together these used 24 vCPU-minutes."]}}